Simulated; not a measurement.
{"formula": "Ca4Mg3Zn2", "space_group": "C2/m", "property": "plasma frequency and Fermi velocity", "method": {"name": "r²SCAN", "program": "The DFT code and BoltzTraP2 26.3.1", "known_error": "In our tests on 28 metals, its plasma frequencies missed the measured ones by 13% in the median and were mostly too high, most of all in the magnets Fe and FeSn, at 1.7 and 2.6 times the measured."}, "notes": ["BoltzTraP2 interpolated the bands from 5126 irreducible k-points. The sums over the Fermi surface are at 300 K, without spin–orbit coupling. The plasma frequency is Drude's, unscreened. All electrons are taken to have one mean free path λ, which isn't calculated. Correlations that make electrons heavier are left out."], "values": {"plasma_frequency_eV": 3.79, "rms_fermi_velocity_1e5_m_per_s": 4.89, "resistivity_times_mean_free_path_1e-16_ohm_m2": 17.8, "lowest_plasma_frequency_eV": 2.98, "highest_plasma_frequency_eV": 4.59, "resistivity_times_mean_free_path_along_best_axis_1e-16_ohm_m2": 14.0, "resistivity_times_mean_free_path_along_worst_axis_1e-16_ohm_m2": 25.3}, "structure": {"cell": {"a": 16.181, "b": 4.445, "c": 7.496, "beta": 107.56}, "sites": [["Ca", "4i", 0.2306, 0, 0.1911], ["Ca", "4i", 0.4203, 0, 0.6462], ["Mg", "2a", 0, 0, 0], ["Mg", "4i", 0.0932, 0, 0.7037], ["Zn", "4i", 0.3963, 0, 0.0497]], "relaxed_in": "r²SCAN", "starting_structure": "a calculated one from the Alexandria database"}, "ground_state": {"method": "r²SCAN", "program": "dft", "energy_above_hull_meV_per_atom": 58, "magnetic_order": "none"}, "notes_on_the_results": {"notes": ["The plasma frequency is 4.59 eV along b, 3.64 at 28° from [101] and 2.98 at 14° from [10−1], with a root mean square of 3.79. On their own k-mesh, these sums have 0.66 states per eV and atom at the Fermi level.", "The resistivity times λ is 14.0 × 10⁻¹⁶ Ω m² along b, 17.4 at 24° from [101] and 25.3 at 18° from [10−1], with a harmonic mean of 17.8."]}, "run_times": {"this_property": ["r²SCAN single point with band energies, 10 runs (9 atoms, 200 k-points): from 11 s (bands at 95 k-points) to 44 s (bands at 2,563 k-points) on 16 vCPUs (AMD EPYC), summing to 3.5 min.", "BoltzTraP2, band interpolation and Boltzmann transport, 4 runs (9 atoms): from 2 s (6 bands, 95 irreducible k-points) to 16 s (7 bands, 1,690 irreducible k-points) on 4 vCPUs, summing to 25 s.", "BoltzTraP2, band interpolation and Boltzmann transport (9 atoms, 7 bands, 5,126 irreducible k-points): 63 s on 32 vCPUs (AMD EPYC).", "Together these used 91 vCPU-minutes."]}}